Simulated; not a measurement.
{"fragment": "Al(CH3)3", "formula": "AlC3H9", "covered_by": "I*, 9 in the cell, or 6.4 a nm²", "face": "Al₃Ti(110)", "about": "Part of a network of reactions for the thermal atomic layer deposition of Al3Ti on itself. The slab was cut from the crystal at rev-vdW-DF2's lattice (a = 3.833, c = 8.610 Å), and is 8.1 Å thick, with its lowest 57% of atoms held and Al outermost. In rev-vdW-DF2 it had the lowest surface energy of 23 endings of 9 low-index faces that aren't polar, each in its smallest cell, at chemical potentials midway between those of the film's equilibria with its two neighbouring solids. In rev-vdW-DF2's tests of this slab with Cl, CO and an adatom, a finer k-mesh than the energies' moved an energy of adsorption by up to 0.03 eV (1.9%), a wider cell (where the site was the same) by 0.007 eV (0.5%), and more held layers by 0.07 eV (4.5%), where the percentages are of those energies' mean size.", "method": "Plane-wave PAW DFT in our DFT code. rev-vdW-DF2 made the structures and vibrations, from starts that learned potentials proposed, and r²SCAN+rVV10, optB88-vdW and RPBE are single points on those structures. optB88-vdW is close kin to rev-vdW-DF2, so their agreement shows little. RPBE has no dispersion, so it binds large fragments too weakly, to the slab and to each other. A star marks what is adsorbed. Energies are electronic, with no zero-point energy unless they say so. PET-MAD ran with D3 dispersion. The slab is Al66Ti18, with its lowest 48 atoms held, in a cell of 1.40 nm² by 27.5 Å, with a dipole correction. Its k-mesh is 2×2 shifted for structures and 3×3 shifted for energies, which are extrapolated from a Gaussian smearing of 0.2 eV. Each energy had a search for lower electronic states. rev-vdW-DF2's also tested for a magnet, and the other methods have spin only where it found one. In a bond or a structure the slab's atoms are marked (s) and the layer's (l), and z is from the slab's highest atom under the layer alone. Atoms count as bonded within 1.22 times the sum of their covalent radii plus 0.1 Å, and hollows of different stacking aren't told apart. Wavenumbers are with the slab held still, so by the reduced mass the stretch of a bond to one of its atoms is too low, by up to about half where that atom is much the lighter. The layer is held still too, so the stretch of a heavy atom's bond to one of its light atoms can be several times too low. The layer's copies are spectators, and whatever the equation names is added to them. Every structure has that same count, which stay whole on the slab but are arranged anew, and its energy is taken against the layer alone, as its own search arranged it, which needn't be the lowest way. What is added can squeeze the spectators into the rest of a small cell, which can cost more than on a wide face at this coverage. Only a metal atom that is added, bare or in a complex, may bond to spectators, and not if one of its ligands is their like. Any other bond to one counts as another species, and so as another step. Whether such a layer would form, or last at a process's temperature, isn't tested here.", "the_layer_alone_in_rev-vdW-DF2": {"copies_by_their_bonds": {"I to 1 Al": 3, "I to 1 Al and 1 Ti": 2, "I to 2 Al and 1 Ti": 2, "I to 2 Al": 2}}, "known_errors": ["Against 9 binding energies of H, O and small molecules on Ru, Rh and Ir, derived from measurements, the mean absolute error was 0.33 eV (29% of the mean size) in rev-vdW-DF2, 0.49 (43%) in r²SCAN+rVV10, 0.33 (29%) in optB88-vdW and 0.29 (25%) in RPBE. In rev-vdW-DF2, all of them were too strong. RPBE's error is mostly that of NH₃ and two alkanes, which it binds too weakly or not at all. In rev-vdW-DF2, 7 differences between them of over 0.2 eV (0.61 on average) were 25% off, and 100% had the right sign. So rev-vdW-DF2 missed our pass mark (0.2 eV and 25%, with differences under 50% off and 85% right in sign). Trends between faces are barely tested. No measured case had a halogen, a precursor or a large ligand, or was on Mo or a compound.", "In all 26 whole reactions that were checked against tabulated enthalpies (of metal halides, carbonyls and RuO₄), all four methods put the way from the gaseous precursor to the film too far uphill, by a mean 1.6 to 1.9 eV a molecule (47% to 57% of the mean size). Their spread doesn't show this error, and how it's shared among the steps is unknown.", "That check is of clean faces. Among spectators only two values were checked, water's binding among O on Ru and CO's barrier to burning among O on Rh (with 0.44 of a layer, against the measured 0.5), and the mean absolute error was 0.18 eV (20% of the mean size) in rev-vdW-DF2, 0.33 (37%) in r²SCAN+rVV10, 0.18 (21%) in optB88-vdW and 0.27 (30%) in RPBE. These are too few for a pass.", "A lower arrangement may exist. A fragment that is no step's reactant has seldom had such a start.", "Of 161 random states and tops on covered faces, a search twice as long from another seed found one lower by over 0.1 eV for 29 (18%), by 1.12 eV at most, and only a higher one for 25. It found one for 1 of the 2 that had none.", "In 14 random cases with no spin in the narrower cells, VASP's r²SCAN+rVV10 gave the saddles' heights over their two ends within 0.008 eV of this program's on average (1.0% of their mean size), and 0.04 eV at worst."], "search": "The learned potential PET-MAD relaxed 56 starts, and then 96 changes to the lowest. The starts brought the free molecule down onto the layer or into a hole in it, or took its poses from the clean face, so a lower form may lie behind a barrier. Some were set aside, as it broke up (2 starts); one of the slab's atoms left its site (1 start). Another learned potential relaxed the lowest again. DFT relaxed 3 of the proposed structures.", "reaction": "Al(CH3)3(g) → Al(CH3)3*", "its_energy_eV": {"covered": {"rev-vdW-DF2": -0.51, "r²SCAN+rVV10": -0.57, "optB88-vdW": -0.63, "RPBE": 0.13, "range": "0.76 eV, 165% of their mean size (0.12 eV without RPBE)", "signs": "differ, but only by RPBE's"}, "clean": {"rev-vdW-DF2": -0.94, "r²SCAN+rVV10": -1.12, "optB88-vdW": -0.89, "RPBE": -0.05}}, "rise_from_the_clean_face_eV": {"rev-vdW-DF2": 0.43, "r²SCAN+rVV10": 0.55, "optB88-vdW": 0.26, "RPBE": 0.18, "range": "0.37 eV, 104% of their mean size (0.29 eV without RPBE)", "signs": "agree"}, "in_rev-vdW-DF2": {"bonded": "it lies clear of the slab; Al to a spectator's I", "bonded_on_the_clean_face": "Al to 2 Al and 1 Ti; C to 1 Al (×2)", "bonds_to_the_slab_Å": "none, and the nearest contact is 4.24 Å", "own_bonds_Å": {"Al1–C2": 1.98, "Al1–C6": 1.98, "Al1–C10": 1.97}, "bader_charge_e": -0.04, "bader_charges_e": {"Al1": 2.24, "C2": -0.71, "C6": -0.71, "C10": -0.71}, "work_function_eV": {"the_layer_alone": 5.03, "with_it": 5.27}, "wavenumbers_cm-1": "24 32 44 69 92 98 120 128 131 168 176 182 500 551 562 568 613 628 682 719 721 1165 1173 1179 1395 1400 1400 1402 1403 1408 2912 2917 2918 2975 2979 2984 2991 2996 3000", "to_the_nearest_spectators_Å": ["Al1–I(l) 3.11", "H5–I(l) 3.06", "H5–I(l) 3.37"], "structure_Å": "Al1 0.00 0.00 5.07; C2 -0.77 -1.76 4.56; H3 -0.05 -2.58 4.69; H4 -1.65 -1.99 5.19; H5 -1.12 -1.79 3.52; C6 1.94 0.10 5.42; H7 2.16 -0.32 6.42; H8 2.33 1.12 5.41; H9 2.53 -0.50 4.71; C10 -1.23 1.35 5.81; H11 -1.48 1.10 6.86; H12 -0.81 2.37 5.82; H13 -2.18 1.39 5.26; I(l) 0.17 1.71 2.48; I(l) -3.25 -0.50 1.74; I(l) -1.50 -4.61 1.72"}, "notes": ["Al(CH3)3* is bound differently on the clean face (Al to 2 Al and 1 Ti; C to 1 Al (×2)), so the two faces' values are of unlike states."], "doubts": ["Some of these results are doubtful; see the notes after them."], "notes_on_the_results": {"doubts": ["In rev-vdW-DF2 3 of 5 starts of Al(CH3)3* on the clean face didn't stay as they were. The lowest of those became Al(CH3)* + 2 CH3*, 0.27 eV below the given state, which may be short-lived."]}, "run_times": ["a search for a fragment's layers with the learned potential PET-MAD (102 atoms): 2,331 s on 16 vCPUs (AMD EPYC).", "anneals by molecular dynamics, and relaxations with a learned potential, and not DFT (93 atoms): 126 s on one shared H100.", "relaxations with a learned potential, and not DFT, 2 runs (93 to 106 atoms): 1 to 3 s each on one shared H100.", "rev-vdW-DF2 relaxation of a slab in our DFT code, 7 runs (93 to 106 atoms): 80 to 291 s each on 16 vCPUs (AMD EPYC, Intel Xeon).", "rev-vdW-DF2 single point on a slab in our DFT code, with a search for lower electronic states, 4 runs (93 to 106 atoms): 29 to 763 s each on 16 vCPUs (AMD EPYC, Intel Xeon).", "a search for a fragment's poses with the learned potential PET-MAD (97 atoms): 842 s on 16 vCPUs (AMD EPYC).", "a search for a fragment's poses among spectators with the learned potential PET-MAD (106 atoms): 1,187 s on 16 vCPUs (Intel Xeon).", "r²SCAN+rVV10 single point on a slab in our DFT code, with a search for lower electronic states, 2 runs (93 to 106 atoms): 222 to 407 s each on 16 vCPUs (AMD EPYC, Intel Xeon).", "optB88-vdW single point on a slab in our DFT code, with a search for lower electronic states, 2 runs (93 to 106 atoms): 70 to 127 s each on 16 vCPUs (AMD EPYC, Intel Xeon).", "RPBE single point on a slab in our DFT code, with a search for lower electronic states, 2 runs (93 to 106 atoms): 44 to 59 s each on 16 vCPUs (AMD EPYC, Intel Xeon).", "rev-vdW-DF2 force constants of an adsorbate by finite differences in our DFT code, 3 runs (106 atoms): 347 to 644 s each on 16 vCPUs (AMD EPYC, Intel Xeon)."]}